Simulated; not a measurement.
{"material": "P6₃/mmc Zr(0001) on P6₄22 TaSi₂(0001)", "family": "joints between two conductors", "design": {"substrate": "TaSi2", "film": "Zr", "fit": 1}, "method": "One abrupt interface between two stoichiometric slabs in vacuum, at 0 K, with the film strained to the substrate. Indices are on the axes of each space group's standard setting. Each crystal was relaxed beforehand in r²SCAN+rVV10 in VASP. The learned potential PET-MAD ranked its faces and endings, and with D3 chose the arrangement, and but for magnetic metals and some other magnets set the film's thinning and inner displacements and each slab's far face, which DFT holds as they are. r²SCAN+rVV10 in our DFT code (PAW, 480 eV, dipole correction) relaxed up to 6 Å on each side of the interface, and the same atoms of each slab alone, for up to three pairs of endings. The values are those of the pair with the highest work of separation less the cost of its two cuts, which is the potential's less what the bare slabs gain in DFT.", "check_against_measurements": {"summary": "The works were compared with published values for 30 pairs. The 6 pairs of solid elements, whose values rest on estimated surface energies, were 0.27 J/m² off (root mean square), but the 24 of a metal on a carbide, nitride or boride, mostly measured as liquid drops and then raised by 28% (the median by which the solid metals' calculated surface energies exceed their liquids' measured surface tensions), were 1.3 J/m² too high on average, and their differences hardly beat predicting none (1.15 against 1.26 J/m²). The work functions of 41 faces, nearly all of elements, were 0.31 eV off, and 0.11 eV too low on average. Works between other compounds, and the distance, are unchecked. About a fifth of the library was added after this comparison: most of its magnets, ordered alloys and semimetals, every crystal of over 24 atoms, and those with Pr, Nd or a noble gas.", "properties": {"work of separation": {"bar": "missed, with an error in a change of 1.18 J/m², against a bar of 0.45 and 1.44 for predicting no change", "least_change_taken_as_resolved": "1.45 J/m²"}, "contact potential": {"bar": "missed, with an error in a change of 0.41 eV, against a bar of 0.30 and 0.82 for predicting no change", "least_change_taken_as_resolved": "0.45 eV"}}}, "warnings": ["Nothing tests how far the two crystals would react in time, or whether this interface could be grown. Other faces, endings or oxygen contents can give very different values."], "substrate": {"formula": "TaSi2", "space_group": "P6_422", "lattice_lengths_A": [4.767, 4.767, 6.553], "face": "(0001)", "cells_in_the_ending": 1, "outer_planes_before_relaxing": "TaSi₂, TaSi₂ at 2.2 Å", "on_the_relaxed_bare_face": "each element's outermost atom lies at a depth of 0.0 Å for Si and 0.2 Å for Ta", "bare_work_function_eV": 4.26}, "film": {"formula": "Zr", "space_group": "P6_3/mmc", "lattice_lengths_A": [3.236, 3.236, 5.14], "face": "(0001)", "cells_in_the_ending": 1, "outer_planes_before_relaxing": "Zr, Zr at 2.6 Å", "note": "The lattice lengths are the unstrained crystal's, and the bare levels the strained film's.", "bare_work_function_eV": 4.42}, "fit": "9 cells of Zr(0001) on 4 of TaSi₂(0001), with [2-1-10] along [11-20], in 78.7 Å² and 117 atoms; the film is strained by −1.8% and −1.8% in the plane and +1.2% along its normal", "values": {"work_of_separation_J_per_m2": 4.44, "shortest_distance_across_A": 2.53, "contact_potential_eV": 0.16}, "standard_errors": {}, "definitions": {"work_of_separation_J_per_m2": "The energy to part the interface into two relaxed slabs, with the film still strained.", "shortest_distance_across_A": "The shortest distance between an atom of the substrate and one of the film.", "contact_potential_eV": "The film's work function less the substrate's, on the bare faces that join."}, "search": ["the learned potential PET-MAD, with D3's dispersion, relaxed 32 placings, and has a work of separation of 4.49 J/m² for this one", "TaSi₂ ends, before relaxing and in one cell of its face, in TaSi₂, TaSi₂ at 2.2 Å", "Zr ends, before relaxing and in one cell of its face, in Zr, Zr at 2.6 Å"], "other_endings": [], "bonding": "shortest distance across 2.53 Å (Zr–Si, the film's atom first); contacts within 1.17 times their covalent radii and 0.7 Å of both atoms' shortest: Zr–Si 17.8 per nm² at 2.53–2.83 Å, Zr–Ta 8.9 per nm² at 2.83–3.09 Å", "structure": {"cell_A": [[9.534, 0.0, 0.0], [-4.767, 8.257, 0.0], [0.0, 0.0, 38.4]], "symbols": "Ta Si Si Ta Si Si Ta Si Si Ta Si Si Ta Si Si Ta Si Si Ta Si Si Ta Si Si Ta Si Si Ta Si Si Ta Si Si Ta Si Si Ta Si Si Ta Si Si Ta Si Si Ta Si Si Ta Si Si Ta Si Si Ta Si Si Ta Si Si Ta Si Si Ta Si Si Ta Si Si Ta Si Si Zr Zr Zr Zr Zr Zr Zr Zr Zr Zr Zr Zr Zr Zr Zr Zr Zr Zr Zr Zr Zr Zr Zr Zr Zr Zr Zr Zr Zr Zr Zr Zr Zr Zr Zr Zr Zr Zr Zr Zr Zr Zr Zr Zr Zr", "substrate_atoms": 72, "positions_from_the_learned_potential_A": [[1.19, 2.06, 7.47], [-1.23, 3.4, 7.36], [3.61, 0.73, 7.36], [2.38, 0.0, 9.56], [2.39, 2.82, 9.56], [-0.0, 1.31, 9.56], [3.58, 2.06, 11.73], [1.24, 3.47, 11.73], [1.14, 0.67, 11.73], [1.19, 2.06, 13.9], [-1.27, 3.47, 13.88], [3.59, 0.64, 13.89], [2.39, 0.01, 16.14], [2.42, 2.81, 15.99], [0.01, 1.29, 16.07], [3.57, 2.07, 18.17], [1.2, 3.41, 17.94], [1.2, 0.81, 18.44], [-1.19, 6.19, 7.47], [-3.61, 7.53, 7.36], [1.22, 4.86, 7.36], [-0.0, 4.13, 9.56], [0.0, 6.95, 9.56], [-2.38, 5.44, 9.56], [1.19, 6.19, 11.73], [-1.14, 7.59, 11.73], [-1.24, 4.79, 11.73], [-1.21, 6.19, 13.93], [-3.63, 7.59, 13.95], [1.27, 4.8, 13.89], [-0.06, 4.17, 15.99], [-0.01, 6.94, 16.08], [-2.42, 5.46, 16.21], [1.19, 6.19, 18.18], [-1.08, 7.64, 18.43], [-1.1, 4.78, 18.39], [5.96, 2.06, 7.47], [3.54, 3.4, 7.36], [8.37, 0.73, 7.36], [7.15, 0.0, 9.56], [7.15, 2.82, 9.56], [4.77, 1.31, 9.56], [8.34, 2.06, 11.73], [6.01, 3.47, 11.73], [5.91, 0.67, 11.73], [5.96, 2.06, 13.9], [3.55, 3.49, 13.89], [8.43, 0.67, 13.87], [2.44, 8.21, 15.98], [7.14, 2.84, 16.07], [4.73, 1.32, 15.99], [-1.18, 2.07, 18.17], [5.96, 3.3, 18.43], [5.96, 0.71, 17.93], [3.58, 6.19, 7.47], [1.16, 7.53, 7.36], [5.99, 4.86, 7.36], [4.77, 4.13, 9.56], [4.77, 6.95, 9.56], [2.38, 5.44, 9.56], [5.96, 6.19, 11.73], [3.63, 7.59, 11.73], [3.52, 4.79, 11.73], [3.59, 6.2, 13.93], [1.11, 7.59, 13.89], [6.01, 4.8, 13.95], [4.75, 4.12, 16.14], [4.8, 6.92, 16.2], [2.4, 5.44, 16.08], [5.96, 6.19, 18.44], [3.48, 7.62, 18.38], [3.47, 4.76, 18.44], [4.37, 3.44, 31.04], [5.97, 4.36, 28.59], [4.38, 3.44, 25.96], [5.99, 4.28, 23.46], [4.42, 3.49, 20.79], [7.54, 3.44, 31.04], [-0.39, 4.36, 28.59], [-1.98, 3.44, 25.96], [-0.36, 4.34, 23.29], [-2.01, 3.5, 20.7], [1.19, 3.44, 31.04], [2.79, 4.36, 28.59], [1.2, 3.44, 25.96], [2.77, 4.36, 23.29], [1.25, 3.42, 20.48], [5.95, 0.69, 31.04], [7.56, 1.6, 28.59], [5.97, 0.69, 25.96], [7.53, 1.58, 23.31], [5.87, 0.74, 20.44], [9.13, 0.69, 31.04], [1.2, 1.6, 28.59], [-0.39, 0.69, 25.96], [1.19, 1.62, 23.29], [9.14, 0.62, 20.69], [2.78, 0.69, 31.04], [4.38, 1.6, 28.59], [2.79, 0.69, 25.96], [4.39, 1.6, 23.35], [2.76, 0.64, 20.78], [2.78, 6.19, 31.04], [4.38, 7.11, 28.59], [2.79, 6.19, 25.96], [4.34, 7.13, 23.45], [2.84, 6.23, 20.7], [5.95, 6.19, 31.04], [-1.98, 7.11, 28.59], [-3.57, 6.19, 25.96], [-1.91, 7.13, 23.46], [-3.56, 6.19, 21.26], [-0.4, 6.19, 31.04], [1.2, 7.11, 28.59], [-0.39, 6.19, 25.96], [1.21, 7.14, 23.32], [-0.45, 6.19, 20.7]], "relaxed_positions_A": [[1.19, 2.06, 7.47], [-1.23, 3.4, 7.36], [3.61, 0.73, 7.36], [2.38, 0.0, 9.56], [2.39, 2.82, 9.56], [-0.0, 1.31, 9.56], [3.58, 2.06, 11.73], [1.24, 3.47, 11.73], [1.14, 0.67, 11.73], [1.2, 2.07, 13.91], [-1.27, 3.47, 13.89], [3.6, 0.64, 13.91], [2.39, 0.01, 16.18], [2.41, 2.82, 16.05], [-0.0, 1.3, 16.1], [3.57, 2.06, 18.23], [1.19, 3.39, 18.04], [1.21, 0.79, 18.49], [-1.19, 6.19, 7.47], [-3.61, 7.53, 7.36], [1.22, 4.86, 7.36], [-0.0, 4.13, 9.56], [0.0, 6.95, 9.56], [-2.38, 5.44, 9.56], [1.19, 6.19, 11.73], [-1.14, 7.59, 11.73], [-1.24, 4.79, 11.73], [-1.21, 6.18, 13.93], [-3.62, 7.59, 13.97], [1.27, 4.8, 13.9], [-0.04, 4.16, 16.03], [-0.01, 6.96, 16.11], [-2.38, 5.43, 16.22], [1.19, 6.19, 18.22], [-1.08, 7.63, 18.51], [-1.1, 4.78, 18.45], [5.96, 2.06, 7.47], [3.54, 3.4, 7.36], [8.37, 0.73, 7.36], [7.15, 0.0, 9.56], [7.15, 2.82, 9.56], [4.77, 1.31, 9.56], [8.34, 2.06, 11.73], [6.01, 3.47, 11.73], [5.91, 0.67, 11.73], [5.96, 2.06, 13.91], [3.55, 3.48, 13.92], [8.42, 0.67, 13.89], [2.42, 8.23, 16.02], [7.16, 2.83, 16.1], [4.73, 1.32, 16.04], [-1.19, 2.07, 18.22], [5.94, 3.31, 18.51], [5.95, 0.74, 18.01], [3.58, 6.19, 7.47], [1.16, 7.53, 7.36], [5.99, 4.86, 7.36], [4.77, 4.13, 9.56], [4.77, 6.95, 9.56], [2.38, 5.44, 9.56], [5.96, 6.19, 11.73], [3.63, 7.59, 11.73], [3.52, 4.79, 11.73], [3.59, 6.2, 13.93], [1.11, 7.59, 13.9], [6.0, 4.8, 13.97], [4.76, 4.12, 16.18], [4.77, 6.96, 16.21], [2.39, 5.43, 16.11], [5.95, 6.19, 18.35], [3.47, 7.61, 18.45], [3.49, 4.77, 18.51], [4.35, 3.45, 31.09], [5.95, 4.36, 28.64], [4.37, 3.45, 26.01], [5.95, 4.32, 23.49], [4.4, 3.48, 20.85], [7.53, 3.45, 31.09], [-0.4, 4.36, 28.64], [-1.99, 3.45, 26.01], [-0.4, 4.36, 23.36], [-2.0, 3.49, 20.75], [1.17, 3.45, 31.09], [2.78, 4.36, 28.64], [1.19, 3.45, 26.01], [2.74, 4.38, 23.37], [1.24, 3.43, 20.58], [5.94, 0.69, 31.09], [7.54, 1.61, 28.64], [5.96, 0.7, 26.01], [7.49, 1.59, 23.34], [5.88, 0.72, 20.54], [9.12, 0.69, 31.09], [1.19, 1.61, 28.64], [-0.4, 0.7, 26.01], [1.16, 1.64, 23.36], [9.14, 0.63, 20.75], [2.76, 0.69, 31.09], [4.37, 1.61, 28.64], [2.78, 0.7, 26.01], [4.38, 1.6, 23.39], [2.76, 0.65, 20.85], [2.76, 6.2, 31.09], [4.37, 7.12, 28.64], [2.78, 6.2, 26.01], [4.31, 7.15, 23.46], [2.82, 6.23, 20.77], [5.94, 6.2, 31.09], [-1.99, 7.12, 28.64], [-3.58, 6.2, 26.01], [-1.95, 7.15, 23.49], [-3.54, 6.18, 21.19], [-0.41, 6.2, 31.09], [1.19, 7.12, 28.64], [-0.4, 6.2, 26.01], [1.18, 7.17, 23.35], [-0.43, 6.18, 20.78]], "largest_force_eV_per_A": 0.03}, "run_times": ["structure search with the learned potential PET-MAD and D3 (117 atoms): 161 s on 16 vCPUs (AMD EPYC).", "r²SCAN+rVV10 relaxation of a slab in our DFT code, 3 runs (45 to 117 atoms): 30 to 375 s each on 16 vCPUs (AMD EPYC).", "r²SCAN+rVV10 single point of a slab in our DFT code, 3 runs (45 to 117 atoms): 26 to 163 s each on 16 vCPUs (AMD EPYC)."]}